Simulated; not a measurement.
{"formula": "SiO2", "space_group": "P2/c", "property": "spin–orbit splittings at the band edges", "method": {"name": "r²SCAN with spin–orbit coupling", "program": "dft", "known_error": "In our tests on 11 semiconductors with no atom heavier than tellurium, r²SCAN's split-off energies were typically 5% under the measured ones (in Carrier and Wei, arXiv:cond-mat/0403409), while its gaps are usually too narrow, and its spin splittings have had only one test against measurement (Sakano et al., arXiv:1205.3005)."}, "notes": ["The bands, and so the gap, were made self-consistent with spin–orbit coupling, with no atom moved.", "The crystal has an inversion, which with time reversal keeps every level twofold, so no band's spins are split.", "Coordinates of k are in the reciprocal axes of the conventional cell.", "The remaining notes are on the crystal's structure and ground state.", "The gap in r²SCAN is typically 20 to 30% too narrow, by our tests."], "caution": "The crystal's structure or ground state is in some doubt; see the notes after the results.", "structure": {"cell": {"a": 7.399, "b": 8.769, "c": 17.289, "beta": 114.19}, "sites": [["Si", "2e", 0, 0.4953, 0.25], ["Si", "4g", 0.0656, 0.1747, 0.0089], ["Si", "4g", 0.2715, 0.3449, 0.92], ["Si", "4g", 0.2898, 0.3501, 0.1793], ["Si", "4g", 0.31, 0.3973, 0.5561], ["O", "2a", 0, 0, 0], ["O", "2f", 0.5, 0.2911, 0.25], ["O", "4g", 0.1281, 0.3908, 0.8251], ["O", "4g", 0.1286, 0.2807, 0.5291], ["O", "4g", 0.1397, 0.385, 0.2234], ["O", "4g", 0.1926, 0.1981, 0.9528], ["O", "4g", 0.1968, 0.2205, 0.107], ["O", "4g", 0.2762, 0.4886, 0.9788], ["O", "4g", 0.3259, 0.4934, 0.6381], ["O", "4g", 0.4875, 0.3049, 0.9235]], "relaxed_in": "r²SCAN", "starting_structure": "a calculated one from the Materials Project"}, "values": {"r²SCAN_gap_without_the_coupling_eV": 6.51, "r²SCAN_gap_with_the_coupling_eV": 6.51, "valence_top_at": "zone-boundary point k = (0.5, 0, 0)", "conduction_bottom_at": "Γ", "valence_spin_splitting_meV": 0, "valence_spin_splitting_coefficient_α_eV_Å": 0, "conduction_spin_splitting_meV": 0, "conduction_spin_splitting_coefficient_α_eV_Å": 0}, "measured": ["Measured on SiO2 (α-quartz, P3121): band gap 8.9 eV.", "Measured on SiO2 (phase not stated): band gap 9.0 eV (indirect).", "Measured on SiO2 (amorphous, fused silica): band gap 9.0 eV (298 K)."], "ground_state": {"method": "r²SCAN", "program": "dft", "energy_above_hull_meV_per_atom": 28, "magnetic_order": "none"}, "notes_on_the_results": {"notes": ["Without the coupling, neither edge is a threefold level that lies clear of the other bands, so no split-off energy is given.", "The remaining notes are on the crystal's structure and ground state.", "The crystal lies 28 meV per atom above another structure of this formula, a measured one (COD 9005017) in space group P3_221."]}, "run_times": {"this_property": ["r²SCAN+SOC single point with band energies (54 atoms, 12 k-points, with a search for the band edges over many further k-points): 40 s on 16 vCPUs (AMD EPYC)."]}}